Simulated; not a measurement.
{"formula": "Sr6In5Al", "space_group": "Cmmm", "property": "Bader charges", "method": {"name": "r²SCAN, with Bader's analysis of the density", "program": "our DFT code", "known_error": "In our tests on over 100 crystals, our DFT code's and VASP's mean charges of an element differed by 0.01 e in the median, and by about 0.3 e at most, in perchlorates, where our DFT code's match a calculation with all the electrons."}, "notes": ["A Bader charge is not an oxidation state: in a salt it's usually smaller, and in an alloy it also counts how the atoms share the space.", "Our own script averages the atoms' charges, and gives any maximum of the density on a bond between two like atoms of a non-metal or metalloid to those atoms.", "Electrons between the atoms, as in an electride, count as an atom's unless the density has a maximum there."], "values": {"mean_charges_e": {"Sr": 1.27, "In": -1.27, "Al": -1.27}, "mean_basin_volumes_Å3": {"Sr": 21.8, "In": 44.4, "Al": 42.2}}, "structure": {"cell": {"a": 5.719, "b": 17.157, "c": 8.058}, "sites": [["Sr", "4k", 0, 0, 0.2531], ["Sr", "8n", 0, 0.3346, 0.2519], ["In", "2b", 0.5, 0, 0], ["In", "4i", 0, 0.1671, 0], ["In", "4j", 0, 0.1666, 0.5], ["Al", "2c", 0.5, 0, 0.5]], "relaxed_in": "r²SCAN", "starting_structure": "a calculated one from the Alexandria database"}, "ground_state": {"method": "r²SCAN", "program": "our DFT code", "energy_above_hull_meV_per_atom": 50, "magnetic_order": "none"}, "notes_on_the_results": {"notes": ["The remaining notes are on the crystal's structure and ground state.", "The crystal's relaxation began in space group P2/m with 12 atoms in the primitive cell, and ended within 0.03 Å of the higher symmetry of space group Cmmm."]}, "run_times": {"this_property": ["Our DFT code, r²SCAN single point with Bader charges (12 atoms, 216 k-points): 20 s on 16 vCPUs (AMD EPYC)."]}}